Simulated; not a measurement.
{"formula": "Mg3Rh4As", "space_group": "I4/mmm", "property": "electric field gradients and quadrupole couplings", "method": {"name": "r²SCAN", "program": "dft", "known_error": "In our tests on 74 crystals, 83 quadrupole couplings of various elements lay typically 10% from the measured ones, and within 25% four times in five, though small ones can be far off."}, "notes": ["The gradients are for atoms at rest. Vzz is the tensor's principal value of largest size. A coupling is the size of eQVzz/h, for the isotope's tabulated quadrupole moment Q (Stone, IAEA, INDC(NDS)-0833, 2021). A site's number counts its element's sites in the structure's order."], "caution": "Some of these results are doubtful; see the notes after them.", "structure": {"cell": {"a": 4.309, "c": 12.298}, "sites": [["Mg", "2a", 0, 0, 0], ["Mg", "4e", 0, 0, 0.2474], ["Rh", "8g", 0, 0.5, 0.1184], ["As", "2b", 0, 0, 0.5]], "relaxed_in": "r²SCAN", "starting_structure": "a calculated one from the Alexandria database"}, "values": {"sites": {"Mg1": {"Vzz_1e21_V_per_m2": -1.3, "asymmetry": 0.0, "isotope": "25Mg", "quadrupole_coupling_size_MHz": 6.27, "highest_NQR_line_MHz": 1.88}, "Mg2": {"Vzz_1e21_V_per_m2": 0.61, "asymmetry": 0.0, "isotope": "25Mg", "quadrupole_coupling_size_MHz": 2.93, "highest_NQR_line_MHz": 0.88}, "Rh": {"Vzz_1e21_V_per_m2": 2.37, "asymmetry": 0.73}, "As": {"Vzz_1e21_V_per_m2": 1.06, "asymmetry": 0.0, "Vzz_axis": "along c", "isotope": "75As", "quadrupole_coupling_size_MHz": 7.98, "highest_NQR_line_MHz": 3.99}}}, "ground_state": {"method": "r²SCAN", "program": "dft", "energy_above_hull_meV_per_atom": 3, "magnetic_order": "none"}, "notes_on_the_results": {"notes": ["At As, a coarser mesh of k-points changes the gradient by 6%.", "By Löwdin's projections, As's p orbital along the axis of Vzz holds 1.20 electrons, and the two across it 1.22 each on average. These counts move charge from anions to cations, so they compare only between sites with like neighbours, and to about 0.03 electron. In our tests an imbalance of under 0.2 electron followed the gradient poorly.", "At Mg1, Mg2 and Rh, a coarser mesh of k-points may change the gradient by up to a quarter, or by 0.04 × 10²¹ V/m² where it is small."]}, "run_times": {"this_property": ["r²SCAN single point with electric field gradients (8 atoms, 4,000 k-points): 16 s on 16 vCPUs (AMD EPYC).", "r²SCAN single point with electric field gradients (8 atoms, 1,728 k-points): 23 s on 4 vCPUs (AMD EPYC).", "r²SCAN single point (8 atoms, 800 k-points): 24 s on 4 vCPUs (AMD EPYC).", "Together these used 7.4 vCPU-minutes."]}}